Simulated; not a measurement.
{"formula": "LaCo2Ru", "space_group": "R-3m", "property": "plasma frequency and Fermi velocity", "method": {"name": "r²SCAN", "program": "The DFT code and BoltzTraP2 26.3.1", "known_error": "In our tests on 28 metals, its plasma frequencies missed the measured ones by 13% in the median and were mostly too high, most of all in the magnets Fe and FeSn, at 1.7 and 2.6 times the measured."}, "notes": ["BoltzTraP2 interpolated the bands from 169 irreducible k-points. The sums over the Fermi surface are at 300 K, without spin–orbit coupling. The plasma frequency is Drude's, unscreened. All electrons are taken to have one mean free path λ, which isn't calculated. Correlations that make electrons heavier are left out.", "These are the figures of the magnetic order that is given, and can change much with that order.", "The remaining notes are on the crystal's structure and ground state.", "r²SCAN puts the magnetic metals Cr, Fe and Co too low in energy beside many of their compounds, so one that has been made can seem unstable, most of all where that element is among its competing phases.", "r²SCAN can give a metal moments that are too large, or that the real one lacks, and can choose the wrong order."], "structure": {"cell": {"a": 4.18, "c": 15.049}, "sites": [["La", "3a", 0, 0, 0], ["Co", "6c", 0, 0, 0.1873], ["Ru", "3b", 0, 0, 0.5]], "relaxed_in": "r²SCAN", "starting_structure": "a calculated one from the Alexandria database"}, "values": {"plasma_frequency_eV": 2.67, "rms_fermi_velocity_1e5_m_per_s": 2.58, "resistivity_times_mean_free_path_1e-16_ohm_m2": 20.3, "lowest_plasma_frequency_eV": 1.45, "highest_plasma_frequency_eV": 3.1, "resistivity_times_mean_free_path_along_best_axis_1e-16_ohm_m2": 14.9, "resistivity_times_mean_free_path_along_worst_axis_1e-16_ohm_m2": 77.1}, "ground_state": {"method": "r²SCAN", "program": "dft", "energy_above_hull_meV_per_atom": 103, "magnetic_order": "antiferromagnetic"}, "notes_on_the_results": {"notes": ["The plasma frequency is 3.10 eV in the ab plane and 1.45 along c, with a root mean square of 2.67. On their own k-mesh, these sums have 0.78 states per eV and atom at the Fermi level.", "The resistivity times λ is 14.9 × 10⁻¹⁶ Ω m² in the ab plane and 77.1 along c, with a harmonic mean of 20.3."]}, "run_times": {"this_property": ["r²SCAN single point with band energies, 3 runs (8 atoms, 1,728 k-points, spin-polarised): from 21 s (bands at 66 k-points) to 49 s (bands at 320 k-points) on 16 vCPUs (AMD EPYC), summing to 96 s.", "BoltzTraP2, band interpolation and Boltzmann transport, 2 runs (8 atoms, 12 bands): 5 s (66 irreducible k-points) and 5 s (169 irreducible k-points) on 4 vCPUs (Intel Xeon).", "Together these used 26 vCPU-minutes."]}}